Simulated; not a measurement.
{"formula": "CuSbS2", "space_group": "Pnma", "property": "relaxed structure and ground state", "method": {"name": "r²SCAN+rVV10", "program": "dft", "spin_orbit_shift_from": {"band gap": "r²SCAN+rVV10+SOC", "formation energy": "r²SCAN+rVV10+SOC"}, "in_general": "The crystal is relaxed with density functional theory in a plane-wave PAW code, using r²SCAN+rVV10, with spin. That is r²SCAN, a meta-GGA functional, with the nonlocal rVV10 term for dispersion forces. DFT starts from a learned potential's guess (PET-MAD or PET-OMat) where that lies near the starting structure, and from the starting structure too where the guess goes far. A few collinear magnetic orders are tried wherever a moment survives, and the relaxation keeps the starting symmetry unless such an order lowers it. All this is at 0 K, for perfectly ordered crystals, without zero-point energy, spin–orbit coupling or a Hubbard U."}, "values": {"volume_Å3_per_atom": 20.54, "density_g_per_cm3": 5.04, "formation_energy_eV_per_atom": -0.327, "cohesive_energy_eV_per_atom": 3.6, "band_gap_eV": 0.98, "least_direct_gap_eV": 1.04, "formation_energy_with_spin_orbit_eV_per_atom": -0.322, "band_gap_with_spin_orbit_eV": 0.97, "magnetic_order": "none"}, "structure": {"cell": {"a": 6.045, "b": 3.772, "c": 14.409}, "sites": [["Cu", "4c", 0.2458, 0.25, 0.1736], ["Sb", "4c", 0.2738, 0.25, 0.9364], ["S", "4c", 0.1216, 0.25, 0.3224], ["S", "4c", 0.378, 0.25, 0.5986]], "relaxed_in": "r²SCAN+rVV10", "starting_structure": "a measured one from the Crystallography Open Database", "before_relaxation": {"space_group": "Pnma", "cell": {"a": 6.016, "b": 3.797, "c": 14.499}, "sites": [["Cu", "4c", 0.2463, 0.25, 0.1721], ["Sb", "4c", 0.2755, 0.25, 0.9364], ["S", "4c", 0.131, 0.25, 0.3213], ["S", "4c", 0.376, 0.25, 0.596]]}}, "measured": ["Measured at an unlisted temperature: a = 6.016 Å, b = 3.797 Å and c = 14.499 Å (Razmara et al., Mineralogical Magazine, 1997; COD 9009503). The relaxed volume is 0.8% smaller. In the measured cell, the relaxed fractional coordinates put every atom within 0.06 Å of its measured place."], "notes_on_the_results": {"notes": ["Relaxed CuSbS₂: space group Pnma, 16 atoms in the primitive cell, 20.54 Å³ per atom, 5.04 g/cm³", "Neighbours: Cu has 4 S (2 at 2.27 and 2 at 2.30 Å) [CuS₄ tetrahedron]. Sb has 5 S (1 at 2.44, 2 at 2.58 and 2 at 3.14 Å) [SbS₃ trigonal pyramid; 1 more S at 3.69 Å]. S1 has 2 Cu at 2.27 Å (111° apart) and 2 Sb at 2.58 Å. S2 has 2 Cu at 2.30 Å and 3 Sb (1 at 2.44 and 2 at 3.14 Å). The shortest Cu–Sb distance is 3.42 Å, Cu–Cu 3.74 Å and Sb–Sb 3.77 Å.", "The strongest bonds, judged by their lengths, form layers, and the shortest contact between those is Sb–S at 3.14 Å. The longer bonds between the layers would make it count as three-dimensional if all were about 0.1 Å shorter, so calling it layered says little about how firmly the layers hold.", "Formation energy: −0.327 eV per atom, from fcc Cu (space group Fm-3m), rhombohedral Sb (space group R-3m) and orthorhombic S₈ (space group Fddd).", "Magnetism: no moments survive from a start with parallel spins.", "Band gap (r²SCAN+rVV10): 0.98 eV, indirect, from Γ to a point near k = (0.49, 0.47, 0.47). The least direct gap is 1.04 eV, at a point near k = (0.13, 0, 0). Here k is in the reciprocal axes of the conventional cell.", "Band gap in r²SCAN+rVV10, with spin–orbit coupling: 0.97 eV, against 0.98 eV without it. With it the least direct gap is 1.01 eV.", "In r²SCAN+rVV10 the coupling raises the formation energy by 0.005 eV per atom, to −0.322."]}, "run_times": {"this_calculation": ["r²SCAN+rVV10 single point, 2 runs (16 atoms, 24 k-points): 9 s and 79 s (spin-polarised) on 4 vCPUs.", "r²SCAN+rVV10 relaxation, 2 runs (16 atoms): 14 s (120 k-points, 2 steps) and 83 s (56 k-points, 14 steps) on 16 vCPUs (AMD EPYC).", "r²SCAN+rVV10 single point with band energies, 3 runs (16 atoms, 30 k-points): from 6 s (bands at 29 k-points) to 11 s (bands at 26 k-points) on 16 vCPUs (AMD EPYC), summing to 26 s.", "r²SCAN+rVV10 single point with band energies, 2 runs (16 atoms, 30 k-points): 14 s (bands at 15 k-points) and 39 s (bands at 22 k-points) on 4 vCPUs.", "r²SCAN+rVV10+SOC single point with band energies (16 atoms, 24 k-points, bands at 15 k-points): 72 s on 16 vCPUs (Intel Xeon).", "Together these used 61 vCPU-minutes."]}}